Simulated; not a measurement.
{"formula": "BaZnF4", "space_group": "Cmc2_1", "property": "the electronic and static permittivities, Born charges and optical vibrations at Γ", "method": {"name": "the dielectric response, starting from the crystal as relaxed in HSE06", "program": "our DFT code", "run_in": "HSE06", "as_run": ["Our DFT code calculated the response to a field and the vibrations at Γ by perturbation theory in HSE06, for the relaxed crystal. The force constants come from a coarser k-mesh than usual, and are corrected by the change that r²SCAN shows between the two."], "by_quantity": ["birefringence: HSE06, of the electrons alone, at long wavelengths; in size", "refractive index: HSE06, of the electrons alone, at long wavelengths"], "in_general": "Perturbation theory gives the electronic permittivity and, except in most magnets, the Born charges. Where it can't take the ground state's functional, another stands in. Harmonic vibrations give the ions' part. Against measurements, r²SCAN's electronic permittivity was typically 5% off (HSE06's 2%), at worst 31% high or 66% low, and the top frequency 3%. Across 120 crystals, r²SCAN's static permittivity was typically 4% off below 20, and 21% above. Our DFT code gives the electrons' response and force constants. A repeat uses VASP. Our own scripts take slopes where runs give only forces or Berry phases, impose symmetry and sum rules, find the modes, and apply Gonze and Lee's formulas."}, "notes": ["Our DFT code calculated the response to a field and the vibrations at Γ by perturbation theory in HSE06, for the relaxed crystal. The force constants come from a coarser k-mesh than usual, and are corrected by the change that r²SCAN shows between the two."], "values": {"electronic_permittivity": 2.29, "static_permittivity": 13.1, "refractive_index": 1.513, "birefringence": 0.032, "lowest_optical_vibration_at_Γ_in_cm⁻¹": 49, "highest_vibration_at_Γ_without_the_longitudinal_shift_in_cm⁻¹": 464, "highest_vibration_at_Γ_with_the_longitudinal_shift_in_cm⁻¹": 479}, "structure": {"cell": {"a": 4.187, "b": 14.796, "c": 5.899}, "sites": [["Ba", "4a", 0, 0.1505, 0], ["Zn", "4a", 0, 0.4151, 0.0442], ["F", "4a", 0, 0.0785, 0.5641], ["F", "4a", 0, 0.3021, 0.2376], ["F", "4a", 0, 0.3366, 0.7717], ["F", "4a", 0, 0.469, 0.3752]], "relaxed_in": "HSE06", "starting_structure": "a measured one from the Crystallography Open Database"}, "notes_on_the_results": {"notes": ["Electronic permittivity ε∞, with the ions held: 2.33 along a, 2.24 along b and 2.30 along c, with a mean of 2.29. Well below the gap and above the vibrations, the mean gives a refractive index of 1.513, and the birefringence is 0.032.", "Born charges in e, as means over directions: Ba +2.62 (principal values +2.29, +2.75 and +2.83), Zn +2.28, F1 −1.22 (principal values −1.69, −1.14 and −0.83), F2 −1.25, F3 −1.23 (principal values −1.44, −1.24 and −1.00), F4 −1.21 (principal values −1.57, −1.02 and −1.02). For a shift and a field along c they are +2.62, +2.34, −1.09, −1.21, −1.41 and −1.25.", "Static permittivity, with the ions free and the cell held: 10.2 along a, 19.0 along b and 10.0 along c, with a mean of 13.1. Of the 10.8 that the ions add to the mean, 4.12 comes from the vibration at 49 cm⁻¹ (kinetic energy 57% Ba and 34% F), 1.41 from that at 171 cm⁻¹ (72% F and 28% Zn) and 0.93 from that at 194 cm⁻¹ (88% F). The polar vibrations' mean frequency, weighted by what each adds and taken over inverse squares, is 72 cm⁻¹.", "Optical vibrations at Γ, without the longitudinal shift, run from 49 to 464 cm⁻¹, and number 33. The lowest one's kinetic energy is 57% Ba and 34% F, and the highest one's 97% F. With the field that a long polar wave brings, the highest frequency in any direction is 479 cm⁻¹, and that vibration's kinetic energy is 87% F and 12% Zn."]}, "run_times": {"this_calculation": ["Our DFT code, HSE06 DFPT Γ-point phonons with their ground state (12 atoms, 36 k-points): 13 min on 16 vCPUs (AMD EPYC).", "Our DFT code, r²SCAN DFPT Γ-point phonons with their ground state, 2 runs (12 atoms): 94 s (48 k-points) and 2.5 min (36 k-points) on 16 vCPUs (AMD EPYC).", "Our DFT code, HSE06 single point (12 atoms, 20 k-points): 26 s on 16 vCPUs (AMD EPYC).", "Our DFT code, HSE06 DFPT permittivity and Born charges with their ground state (12 atoms, 20 k-points): 3.2 min on 16 vCPUs (AMD EPYC).", "Together these used 5.4 vCPU-hours."]}}